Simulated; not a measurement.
{"formula": "Pr2(HPO3)3·H2O", "space_group": "P2_1/c", "property": "point defect", "of": {"defect": "Pr vacancy", "site": ["Pr", "4e", 0.0903, 0.2132, 0.4621]}, "method": {"name": "r²SCAN supercell at one k-point, searched from several starting structures in PBEsol, corrected for its size, and set against HSE06's band edges", "program": "VASP 6.6.1, with our DFT code for the band edges and the permittivity, and pydefect 0.10.1 for the correction", "known_error": "This sort of defect wasn't checked systematically, but donors' levels deeper than 0.1 eV were 0.4 eV from measured ones on average, and anion vacancies' 0.6 eV; formation energies were 0.5 eV off for Schottky and Frenkel pairs, nearly all in halides, and a like calculation of neutral oxygen vacancies was 0.8 eV off."}, "notes": ["Aligned by the mean electrostatic potential, HSE06's valence-band top lies 0.79 eV below r²SCAN's, and its conduction-band bottom 0.37 eV above r²SCAN's, whose gap is 6.27 eV with the supercell's settings. The 4f electrons of Pr are held in the core, so any band edge, level or trapping that they would bring is left out. Unless it is said below, a deep level stays put while those edges move, so its depth changes by that edge's shift.", "The remaining notes are on the crystal's structure and ground state.", "Pr is calculated as trivalent, with its 4f electrons held in the core, so their moment and levels are left out. Its PAW file is pslibrary's, regenerated with an added f projector that was set by agreement with VASP.", "Pr's filled 4f level can really lie above the anions' bands, and narrow the gap greatly.", "The gap in r²SCAN is usually too narrow, unless a real 4f level lies inside it."], "caution": "Some of these results are doubtful; see the notes after them.", "structure": {"cell": {"a": 9.631, "b": 8.044, "c": 13.61, "beta": 113.48}, "sites": [["Pr", "4e", 0.0903, 0.2132, 0.4621], ["Pr", "4e", 0.317, 0.0791, 0.2676], ["H", "4e", 0.1439, 0.7452, 0.3335], ["H", "4e", 0.2788, 0.0714, 0.83], ["H", "4e", 0.3057, 0.7297, 0.5213], ["H", "4e", 0.3607, 0.0308, 0.7516], ["H", "4e", 0.5026, 0.6075, 0.4795], ["P", "4e", 0.0446, 0.6157, 0.3286], ["P", "4e", 0.2679, 0.6951, 0.1], ["P", "4e", 0.4447, 0.2488, 0.0542], ["O", "4e", 0.057, 0.1681, 0.1144], ["O", "4e", 0.061, 0.0883, 0.2897], ["O", "4e", 0.14, 0.0363, 0.8795], ["O", "4e", 0.1444, 0.564, 0.0445], ["O", "4e", 0.1925, 0.6719, 0.6434], ["O", "4e", 0.3361, 0.1893, 0.1053], ["O", "4e", 0.3451, 0.1167, 0.7974], ["O", "4e", 0.3431, 0.1557, 0.453], ["O", "4e", 0.4114, 0.6181, 0.181], ["O", "4e", 0.4179, 0.6599, 0.8707]], "relaxed_in": "r²SCAN", "starting_structure": "a measured one from the Crystallography Open Database"}, "values": {"host_band_gap_eV": 7.43, "stable_charges": null, "transition_levels": [{"charges": "0/-1", "above_valence_band_eV": null, "below_conduction_band_eV": null}, {"charges": "-1/-3", "above_valence_band_eV": 4.31, "below_conduction_band_eV": 3.12}], "formation_energy_with_fermi_level_at_valence_band_top_eV": {"+1": 3.99, "0": null, "-1": 6.62, "-3": 15.23}, "formation_energy_with_fermi_level_in_mid_gap_eV": 2.9, "growth_for_these_energies": {"chemical_potentials_from_elements_at_0_K_eV": {"Pr": -6.57}, "in_equilibrium_with": ["the phases into which the crystal would decompose, in its place", "solid PH₃ from our own calculations", "solid (H₃PO₄)₂·H₂O from the Materials Project", "solid PrPO₄ from the Materials Project"]}}, "ground_state": {"method": "r²SCAN", "program": "our DFT code", "energy_above_hull_meV_per_atom": 29, "magnetic_order_without_4f_moments": "none"}, "notes_on_the_results": {"notes": ["Charges from +3 to −3 were calculated, in a supercell of 160 atoms whose images lie 12.5 Å apart. There, at one mean-value k-point, away from Γ, VASP relaxed 65 defect structures with PBEsol, and then, with r²SCAN, the best at each charge that the defect held. A relaxation stops, often at its first step in the second functional, once it is predicted to gain under 4 meV more in the first or 8 meV in the second, and that gain is counted. One that runs out of steps may have up to 50 meV left. The size correction (after Kumagai and Oba) uses a static permittivity of 6.4 to 7.5 by axis. Of two sites it is on the one that is lowest at a charge of −3, by 0.77 eV in PBEsol. Its other charges were started only there, and on another site its levels may differ.", "The level (0/−1) isn't settled: at a charge of 0, its hole might trap itself in so polar a crystal, and no distortion that would trap it was calculated. Whatever that state's energy, the charges +1 and −1 cross 1.31 eV above the valence-band top and 6.12 eV below the conduction-band bottom, so the acceptor level is at least that deep. The level (−1/−3) takes more than one electron at once (negative U), and there the charge −2 lies 1.08 eV higher with its hole self-trapped (and its self-interaction taken out).", "At a charge of −3, one O atom nearby moves 1.4 Å, and then has 1 P at 1.51 Å, while one other O atom moves 1.3 Å away from the site. At a charge of −1, one H atom nearby moves 3.2 Å towards the site, and then has 1 O at 1.02 Å. At a charge of +1, one H atom nearby moves 2.8 Å towards the site, and then has 1 O at 1.05 Å, and two O have formed a bond of 1.48 Å.", "At a charge of +3 it or the atoms near it can rearrange, but the best such structure that was found misses being stable by 0.38 eV where it comes nearest: one H atom nearby moves 5.5 Å, into the empty site, and then has 1 O at 0.99 Å, and 4 atoms have between them formed 2 O–O bonds of 1.47 to 1.52 Å.", "By these energies the crystal can't form from H₂ and O₂ at 1000 K and 1 bar (−0.71 eV for H and −1.10 eV for O), so, of the growths that its competing phases allow, the one that needs the least of those gases is taken, whether or not it is the best. The competing phases have Pr only as trivalent, so a real phase with another valence could raise the defect's least cost. These energies put the crystal 29 meV per atom above its competing phases of other formulas, which is within the functional's error, so it is taken as level with them, which narrows the chemical potentials' range or fixes them.", "At a charge of −1 at least one starting structure didn't settle, or rearranged the whole cell, and is left out. At a charge of −1 or above, the vacancy's holes can bond the anions around it in many ways. So further starting structures brought those anions together, or moved one towards the empty site. The most promising new structures, if any, were also relaxed in r²SCAN, and count where it finds them clearly lower. A still lower one isn't ruled out. A real Pr ion may take a hole itself, and turn tetravalent, so a state or level that has holes on other atoms may not be real.", "These further numbers aren't settled. A state at a charge of 0 isn't counted, since this method can't put a further, loosely held hole on the same footing as the trapped first one. If it is counted, then by r²SCAN's own states, at +3, +2, +1, 0, −1, −2 and −3, without the trapped one, (+1/0) lies 1.13 eV above the valence-band top, and (0/−1) lies 1.49 eV above the valence-band top. The distortion that traps the hole costs 1.40 eV, so that its light would peak at 2.81 eV.", "Whether a charge more positive than 0 is stable isn't known, since that turns on an energy that this method can't give.", "These numbers aren't settled, and are only for information. The charges that came out stable are +1, −1 and −3. With the Fermi level at the valence-band top, the formation energy came out at 4.37 eV at a charge of +3 and 6.37 eV or less at 0. A bound isn't a run's energy, but that of the next charge with a weakly bound carrier added. Counted from the valence-band top, the runs put the level (+1/−1) at 1.31 eV.", "With the Fermi level at the valence-band top, the formation energy is 12.01 eV at a charge of −2. By these runs that charge is never stable.", "With the Fermi level less than 2.35 eV below the conduction-band bottom its energy is below zero, so it would form until it had pushed the Fermi level back.", "The size correction reaches 2.4 eV, so the energy at a charge of −3 is less sure. Only the nearest neighbours are listed, so longer bonds may be left out. HSE06 often makes so wide a gap too narrow, by a few tenths of an eV or, in the widest, by over 2 eV, so levels may lie further from one edge or both than is given, and one just inside the true gap may be missed. The edges' error also passes into the formation energies of charged states, and of those with a shallow or localised carrier."]}, "run_times": {"this_property": ["Our DFT code, r²SCAN single point (80 atoms, 12 k-points): 12 s on 16 vCPUs (AMD EPYC).", "Our DFT code, HSE06 single point with band energies (80 atoms, 9 k-points, bands at 2 k-points): 6.7 min on 32 vCPUs (AMD EPYC).", "Our DFT code, r²SCAN single point with band energies (80 atoms, 24 k-points, bands at 4 k-points): 26 s on 16 vCPUs (AMD EPYC).", "Our DFT code, r²SCAN DFPT Γ-point phonons, permittivity and Born charges with their ground state (80 atoms, 12 k-points): 1.9 h on 16 vCPUs (AMD EPYC).", "pydefect, finite-size charge corrections, 85 runs: 2 to 5 s each on 4 vCPUs, summing to 4.2 min.", "Its runs, timed or not, include those on the perfect crystal, and any on an element, but not those behind its hull of competing phases."]}}